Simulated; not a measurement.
{"formula": "Cu2HgI4", "space_group": "P-42m", "property": "electronic permittivity and Born charges", "method": {"name": "HSE06 perturbation theory, with the ions held, on the structure from r²SCAN+rVV10", "program": "dft", "known_error": "In our tests of HSE06 on 19 crystals without moments, the electronic permittivity was typically 2% from the measured one, and at worst 35% too low."}, "notes": ["The indices and the reflectance, at normal incidence, hold well below the gap and above the vibrations, and the polarisability is by Clausius and Mossotti's relation. A single permittivity is a mean over directions, and the single index and the reflectance follow from the mean electronic permittivity. The principal indices are listed lowest first, and the birefringence is their spread.", "Tensors have x along a and y in the plane of a and b, and a Born tensor is that of the atom at its site's listed position, with a row for each direction of the field.", "The structure's stability wasn't tested in HSE06.", "The values leave out spin–orbit coupling.", "The remaining notes are on the crystal's structure and ground state.", "r²SCAN binds monovalent Cu in halides too weakly against divalent Cu and the metal, by 0.3 to 0.5 eV for each Cu atom in our tests against measurement. So it makes the real CuCl, CuBr and CuI unstable, and halides with less Cu too stable.", "r²SCAN+rVV10 puts Cu's and Ag's filled d levels too high, so such a compound's gap is typically 1 to 2 eV too narrow, and can close.", "With spin–orbit coupling a gap in r²SCAN+rVV10 is usually too narrow, so it needn't be nearer the real one than the gap without."], "caution": "Some of these results are doubtful; see the notes after them.", "structure": {"cell": {"a": 6.037, "c": 6.227}, "sites": [["Cu", "2e", 0.5, 0, 0], ["Hg", "1b", 0.5, 0.5, 0.5], ["I", "4n", 0.2308, 0.2308, 0.2371]], "relaxed_in": "r²SCAN+rVV10", "starting_structure": "a calculated one from the Materials Project"}, "values": {"electronic_permittivity": 5.48, "refractive_index": 2.34, "principal_refractive_indices": [2.323, 2.323, 2.378], "birefringence": 0.055, "reflectance_below_the_gap": 0.161, "electronic_polarisability_Å3_per_formula_unit": 32.5, "electronic_permittivity_tensor": [[5.4, 0, 0], [0, 5.4, 0], [0, 0, 5.66]], "born_charges_e": [{"site": "Cu", "mean": 1.04, "tensor": [[1.01, 0, 0], [0, 1.16, 0], [0, 0, 0.96]]}, {"site": "Hg", "mean": 2.68, "tensor": [[2.52, 0, 0], [0, 2.52, 0], [0, 0, 3.02]]}, {"site": "I", "mean": -1.19, "tensor": [[-1.17, -0.1, -0.5], [-0.1, -1.17, -0.5], [-0.5, -0.5, -1.23]]}]}, "measured": ["Measured on Cu2HgI4 (I-42m): refractive index 2.168 (film, at 1064 nm)."], "ground_state": {"method": "r²SCAN+rVV10", "program": "dft", "energy_above_hull_meV_per_atom": 10, "magnetic_order": "none"}, "notes_on_the_results": {"notes": ["Those differ slightly, which adds to the error of any difference between the runs, and can by itself fail a check.", "The field's first k-mesh was too coarse, so HSE06's response is from a finer one.", "Where the gap without exact exchange is narrow or closed, as it is here, HSE06's electronic permittivity can be far off."]}, "run_times": {"this_property": ["HSE06 single point (7 atoms, 36 k-points): 40 s on 16 vCPUs (Intel Xeon).", "HSE06 DFPT permittivity and Born charges with their ground state (7 atoms, 36 k-points): 20 min on 16 vCPUs (Intel Xeon).", "r²SCAN DFPT permittivity and Born charges with their ground state (7 atoms, 36 k-points): 3.0 min on 4 vCPUs (Intel Xeon).", "r²SCAN DFPT permittivity and Born charges with their ground state (7 atoms, 180 k-points, 8×8×8 k-mesh for the density and further k-points of its own for the field's response): 67 s on 16 vCPUs (Intel Xeon).", "HSE06 DFPT permittivity and Born charges with their ground state (7 atoms, 128 k-points, further k-points of its own for the field's response): 5.0 min on 32 vCPUs (Intel Xeon).", "Together these used 8.5 vCPU-hours."]}}